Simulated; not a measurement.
{"formula": "FePt", "space_group": "P4/mmm", "property": "sound speeds, the Debye temperature, and rough estimates of the thermal conductivity", "method": {"name": "Christoffel's equation for sound, starting from the crystal as relaxed in RPBE", "program": "dft", "run_in": "RPBE", "by_quantity": ["Debye temperature, longitudinal speed of sound, transverse speed of sound: RPBE, from the elastic constants"], "in_general": "The elastic constants, from strained cells in the ground state's own method, give the speeds and the Debye temperature. Cahill's model gives the conductivity of a glass, and Slack's formula a rough one for the crystal, with no scattering calculated and the anharmonicity guessed from Poisson's ratio. In our test on 51 measured crystals, with r²SCAN's elastic constants, Slack's was typically off by a factor of 2.6, either way. The ground state's own program gives the stresses. Our own scripts fit the elastic constants to them, and apply the published formulas."}, "structure": {"cell": {"a": 2.754, "c": 3.792}, "sites": [["Fe", "1a", 0, 0, 0], ["Pt", "1d", 0.5, 0.5, 0.5]], "relaxed_in": "RPBE", "starting_structure": "a measured one from the Crystallography Open Database"}, "values": {"longitudinal_sound_speed_of_a_polycrystal_in_km/s": 4.54, "shear_sound_speed_of_a_polycrystal_in_km/s": 2.42, "Debye_mean_of_the_sound_speeds_in_km/s": 2.68, "highest_sound_speed_in_any_direction_in_km/s": 4.86, "lowest_sound_speed_in_any_direction_in_km/s": 1.82, "acoustic_impedance_of_a_polycrystal_in_MRayl": 65.8, "Debye_temperature_from_the_elastic_constants_in_K": 328, "least_lattice_thermal_conductivity_at_300_K_by_Cahill's_model_in_W/(m_K)": 0.81, "lattice_thermal_conductivity_at_300_K_by_Slack's_formula_in_W/(m_K)": null}, "notes_on_the_results": {"notes": ["Sound, from the elastic constants by the DFT code's RPBE: in a polycrystal 4.54 km/s lengthwise and 2.42 in shear, from a bulk modulus of 186 GPa, a shear modulus of 84.9 GPa and a density of 14.49 g/cm³. Its acoustic impedance is 65.8 MRayl.", "The three waves' speeds in km/s are 4.86, 2.63 and 1.82 along a; 4.39, 2.63 and 2.63 along c. Over all directions they range from 1.82 to 4.86.", "Debye temperature: 328 K, from a mean speed of 2.68 km/s, which is over the single crystal's directions and weights the slowest waves most.", "Cahill's model gives 0.81 W/(m K) at 300 K for the conductivity that its lattice would have as a glass, which is roughly the least that it could have.", "In RPBE it is a metal, whose electrons carry and scatter heat, so Slack's estimate is left out."]}, "run_times": {"this_calculation": ["RPBE relaxation in a fixed cell for the elastic constants, 5 runs (2 atoms, 19,800 k-points, spin-polarised, 1 step): 17 to 73 s each on 16 vCPUs, summing to 3.1 min."]}}